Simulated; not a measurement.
{"material": "amorphous SiO₂/largely crystalline HfO₂ with an oxide layer of 75% In and 25% Ca", "family": "dipole layers between amorphous silica and largely crystalline hafnia", "design": {"dopant": "Ca", "codopant": "In", "share": 75}, "added_cations_1e14_per_cm2": {"Ca": 1.81, "In": 5.44}, "method": "Learned potentials made this structure. NEP89 quenched the two films, and PET-MAD relaxed them, and then, with every mass set to 25 u, melted the middle of the stack at 5000 K, held it at 3200 K for 4.5 ps, cooled it to 1400 K in 9 ps and then to 100 K, and relaxed it. r²SCAN at 500 eV (PAW, Γ point, dipole correction) then relaxed it for up to 12 steps, towards 0.12 eV/Å. Atoms tagged 0 stayed where the potentials put them, and those tagged 2 moved as one body. The undoped stacks' and crystalline oxides' values were calculated beforehand in the DFT code, with the same PAW files. A threshold shift is the vacuum step of a blank, which is the same stack with a layer of HfO₂, less this stack's.", "check_against_measurements": "This method missed its check: for six elements, differences between mean shifts were 0.32 V off, where 0.25 was allowed and predicting no change gives 0.44. That supports a large change's direction, and not its size. The other quantities are unchecked. No measured shift was compared for Ca. No measured shift was compared for In.", "limits": "There is no silicon channel, gate metal or fixed charge, and the layer was put at the interface by hand. The potentials have no explicit long-range electrostatics. PET-MAD's energies favour large dipoles more than r²SCAN's do, so it probably exaggerates differences between layers. The slab's free faces can set its gap. The melt's height is fixed by an assumed volume for each oxide, which the added thickness mostly repeats.", "note": "This is one small glass. Its step scatters from glass to glass by 0.6 to 1.2 V, depending on the layer, so only the mean of many is a prediction. A state's shares are as the DFT code divides it among the atoms, and another division would give other shares.", "zero_of_the_shifts": "The blank only adds HfO₂ to HfO₂, which should shift nothing, yet its vacuum step lies 0.26 ± 0.05 V from that of the stack with no layer, for an unknown cause. So the zero of these shifts is unsure by about that much, and those from the blank were mostly more negative than the measured ones.", "threshold_shift_of_all_cells_V": {"mean": -0.485, "standard_error": 0.079, "cells": 127, "mean_from_the_stack_with_no_layer": -0.219}, "r2SCAN": {"vacuum_step_hafnia_less_silica_eV": -0.479, "slab_gap_eV": 2.905, "highest_filled_state_shares": {"O": 0.96, "Si": 0.0, "Hf": 0.04, "In": 0.0, "Ca": 0.0}, "lowest_empty_state_shares": {"O": 0.49, "Si": 0.03, "Hf": 0.03, "In": 0.44, "Ca": 0.01}, "threshold_shift_V": -1.223, "largest_force_left_eV_per_angstrom": 0.087, "dopants": {"Ca": {"effective_coordination_number": 3.89, "oxygen_bond_angstrom": 2.268, "share_of_its_oxygens_on_Si": 0.67, "share_of_its_oxygens_on_Hf": 0.56}, "In": {"effective_coordination_number": 5.09, "oxygen_bond_angstrom": 2.141, "share_of_its_oxygens_on_Si": 0.32, "share_of_its_oxygens_on_Hf": 0.68}}, "Si_O_Si_bridges": 42, "oxygens_on_one_Si": 12, "O_O_bonds": 0}, "structure_from_the_learned_potentials": {"cell_angstrom": [10.5, 10.5, 29.0], "elements": "O O O O O Si Si Si Si O Si Si O O O O O O O O Si Si O O Si Si O O O O Si O O Si Si O O Si O O Si Si Si Si O Si O O O O O O Si Si O O O Si O O O O O Si O O O O O Si O O Hf O Hf Hf Hf Hf O O O O O O O O O O O Hf O O O O O O O O O O O O O O Hf Hf Hf O O O O O Hf Hf Hf O O O O O Hf Hf Hf Hf Hf Hf O Hf O Hf Hf O O O O O Hf Hf O O Hf O O O In O Ca O O O In O O Ca In In O O O O In In O", "tags": "0110100111100100111001010110001111000011111110111000011100000000001110012211112111212112212221211212122112122121212112121221222211221111212221121111111111111111111", "positions_angstrom": [[1.5, 6.109, 8.734], [8.797, 1.291, 12.238], [7.985, 9.388, 11.645], [9.453, 1.032, 5.408], [0.15, 7.994, 13.28], [4.208, 8.184, 6.413], [9.647, 2.476, 6.202], [10.003, 4.791, 13.921], [0.422, 6.913, 12.095], [4.784, 10.427, 11.394], [8.052, 4.63, 9.677], [3.072, 6.487, 8.601], [7.533, 4.379, 8.104], [9.138, 3.507, 13.369], [8.498, 3.562, 5.789], [2.8, 2.696, 7.727], [2.051, 0.587, 12.454], [0.46, 2.614, 11.635], [4.741, 6.233, 12.175], [9.347, 2.106, 7.766], [7.524, 4.675, 6.517], [9.377, 2.785, 11.924], [7.769, 8.031, 7.846], [2.225, 1.576, 9.999], [6.704, 9.218, 7.876], [0.008, 6.64, 9.091], [10.033, 5.629, 12.51], [3.265, 4.152, 5.642], [8.193, 6.123, 6.133], [9.105, 8.671, 5.606], [1.928, 1.919, 11.553], [3.916, 4.29, 14.38], [9.28, 0.464, 9.882], [4.164, 3.179, 13.265], [9.963, 10.041, 5.919], [0.976, 9.902, 5.4], [5.645, 8.907, 6.691], [2.952, 1.328, 8.591], [5.513, 0.285, 15.99], [2.999, 2.969, 12.163], [6.025, 5.097, 12.108], [3.311, 6.922, 11.622], [8.157, 0.337, 11.069], [5.237, 1.845, 15.603], [9.336, 5.578, 9.439], [2.338, 2.895, 6.17], [6.822, 1.042, 10.379], [3.662, 6.765, 10.059], [6.85, 5.294, 10.677], [3.351, 7.867, 7.766], [0.69, 3.065, 6.038], [9.98, 10.101, 7.541], [4.397, 5.188, 6.281], [5.465, 0.234, 9.996], [5.943, 9.251, 9.349], [6.238, 6.571, 16.078], [5.934, 4.643, 6.078], [2.359, 10.478, 6.015], [3.961, 5.355, 7.849], [3.424, 9.337, 5.593], [2.252, 0.192, 7.647], [2.692, 1.472, 5.42], [4.458, 0.77, 8.855], [8.807, 7.499, 6.739], [10.143, 7.243, 7.603], [4.354, 6.725, 5.666], [0.139, 7.434, 10.54], [8.594, 3.408, 10.623], [5.45, 3.614, 12.313], [9.003, 0.622, 8.323], [7.481, 0.161, 7.893], [1.933, 6.236, 12.052], [3.986, 4.98, 23.172], [5.136, 3.23, 23.596], [8.19, 8.421, 19.401], [2.495, 8.352, 16.164], [2.924, 8.601, 19.45], [3.858, 10.04, 13.186], [10.386, 3.239, 23.6], [2.648, 9.694, 14.75], [6.976, 4.883, 17.816], [1.52, 3.264, 19.949], [2.694, 3.237, 23.547], [9.061, 5.657, 14.998], [5.456, 4.981, 21.782], [9.295, 10.117, 19.288], [1.493, 8.65, 17.998], [5.455, 8.482, 21.78], [10.382, 10.238, 23.595], [0.272, 6.609, 18.246], [7.94, 10.237, 23.546], [7.982, 8.486, 21.588], [5.457, 1.484, 21.778], [4.091, 8.398, 17.49], [2.691, 10.234, 23.543], [6.803, 6.641, 19.808], [1.599, 6.692, 19.827], [2.735, 1.489, 21.588], [3.254, 8.42, 12.125], [2.733, 8.488, 21.583], [9.429, 1.723, 17.769], [5.133, 10.233, 23.593], [5.131, 6.731, 23.595], [1.515, 1.523, 17.934], [5.677, 10.208, 17.93], [1.321, 10.239, 22.07], [2.773, 1.488, 19.491], [7.984, 4.985, 21.591], [10.382, 6.735, 23.596], [6.853, 3.288, 19.951], [7.939, 6.739, 23.546], [5.408, 8.843, 13.613], [6.574, 3.233, 22.071], [8.142, 1.448, 19.441], [1.324, 3.239, 22.072], [3.354, 6.837, 15.203], [9.348, 3.188, 19.826], [7.986, 1.488, 21.59], [9.678, 4.908, 17.958], [7.943, 3.236, 23.547], [3.037, 5.015, 19.408], [3.984, 8.482, 23.169], [9.234, 8.486, 23.174], [8.22, 4.933, 19.494], [6.57, 6.733, 22.071], [9.237, 4.985, 23.175], [2.69, 6.738, 23.539], [3.989, 1.483, 23.171], [9.363, 6.728, 19.775], [0.225, 3.176, 18.362], [6.572, 10.234, 22.07], [0.205, 8.488, 21.784], [4.071, 10.415, 19.134], [6.839, 10.183, 19.923], [6.72, 8.516, 17.961], [3.981, 3.162, 19.561], [9.238, 1.488, 23.175], [5.587, 6.709, 18.091], [0.207, 1.492, 21.784], [2.735, 4.983, 21.586], [1.319, 6.737, 22.067], [9.297, 7.859, 17.535], [6.647, 1.459, 18.092], [0.205, 4.987, 21.782], [9.771, 7.661, 15.444], [4.304, 5.143, 17.761], [0.34, 10.195, 13.575], [6.49, 2.881, 15.431], [4.1, 6.864, 19.594], [6.746, 5.668, 13.439], [7.198, 4.791, 15.59], [4.254, 2.429, 16.751], [1.041, 6.838, 16.237], [6.179, 8.305, 11.542], [0.091, 10.39, 17.68], [5.542, 3.309, 18.177], [0.862, 4.354, 14.615], [4.492, 1.714, 14.032], [1.71, 4.778, 17.8], [1.696, 10.248, 20.032], [5.223, 6.975, 14.388], [2.484, 4.982, 15.762], [0.017, 9.611, 15.712]]}, "structure_after_r2SCAN": {"cell_angstrom": [10.5, 10.5, 29.0], "elements": "O O O O O Si Si Si Si O Si Si O O O O O O O O Si Si O O Si Si O O O O Si O O Si Si O O Si O O Si Si Si Si O Si O O O O O O Si Si O O O Si O O O O O Si O O O O O Si O O Hf O Hf Hf Hf Hf O O O O O O O O O O O Hf O O O O O O O O O O O O O O Hf Hf Hf O O O O O Hf Hf Hf O O O O O Hf Hf Hf Hf Hf Hf O Hf O Hf Hf O O O O O Hf Hf O O Hf O O O In O Ca O O O In O O Ca In In O O O O In In O", "tags": "0110100111100100111001010110001111000011111110111000011100000000001110012211112111212112212221211212122112122121212112121221222211221111212221121111111111111111111", "positions_angstrom": [[1.5, 6.109, 8.734], [8.69, 1.191, 12.223], [7.939, 9.268, 11.504], [9.453, 1.032, 5.408], [0.092, 7.923, 13.178], [4.208, 8.184, 6.413], [9.647, 2.476, 6.202], [9.99, 4.656, 13.808], [0.384, 6.837, 12.009], [4.771, 10.303, 11.361], [8.083, 4.582, 9.648], [3.072, 6.487, 8.601], [7.533, 4.379, 8.104], [9.06, 3.414, 13.287], [8.498, 3.562, 5.789], [2.8, 2.696, 7.727], [2.151, 0.534, 12.398], [0.392, 2.446, 11.626], [4.7, 6.095, 12.065], [9.347, 2.106, 7.766], [7.524, 4.675, 6.517], [9.311, 2.654, 11.877], [7.769, 8.031, 7.846], [2.159, 1.533, 9.952], [6.704, 9.218, 7.876], [0.002, 6.611, 9.068], [10.03, 5.527, 12.413], [3.265, 4.152, 5.642], [8.193, 6.123, 6.133], [9.105, 8.671, 5.606], [1.899, 1.843, 11.514], [3.993, 4.201, 14.195], [9.265, 0.449, 9.878], [4.152, 3.115, 13.041], [9.963, 10.041, 5.919], [0.976, 9.902, 5.4], [5.645, 8.907, 6.691], [2.952, 1.328, 8.591], [5.329, 0.046, 15.552], [2.917, 2.994, 12.019], [6.005, 4.991, 11.954], [3.286, 6.882, 11.584], [8.113, 0.247, 11.03], [5.186, 1.659, 15.311], [9.392, 5.485, 9.398], [2.338, 2.895, 6.17], [6.79, 0.984, 10.356], [3.684, 6.823, 10.027], [6.862, 5.285, 10.568], [3.351, 7.867, 7.766], [0.69, 3.065, 6.038], [9.98, 10.101, 7.541], [4.397, 5.188, 6.281], [5.437, 0.177, 9.988], [5.911, 9.212, 9.309], [6.11, 6.324, 15.819], [5.934, 4.643, 6.078], [2.359, 10.478, 6.015], [3.961, 5.355, 7.849], [3.424, 9.337, 5.593], [2.252, 0.192, 7.647], [2.692, 1.472, 5.42], [4.458, 0.77, 8.855], [8.807, 7.499, 6.739], [10.143, 7.243, 7.603], [4.354, 6.725, 5.666], [0.071, 7.422, 10.492], [8.567, 3.33, 10.576], [5.419, 3.503, 12.051], [9.003, 0.622, 8.323], [7.481, 0.161, 7.893], [1.892, 6.179, 11.916], [3.799, 4.696, 22.815], [4.949, 2.945, 23.24], [8.01, 8.152, 19.061], [2.263, 8.162, 15.89], [2.808, 8.341, 19.141], [4.013, 9.962, 13.23], [10.199, 2.955, 23.244], [2.631, 9.598, 14.61], [6.767, 4.645, 17.515], [1.337, 2.974, 19.605], [2.507, 2.953, 23.19], [9.012, 5.498, 14.848], [5.27, 4.697, 21.426], [9.116, 9.845, 19.056], [1.35, 8.297, 17.779], [5.268, 8.198, 21.423], [10.196, 9.954, 23.238], [0.101, 6.319, 17.934], [7.754, 9.952, 23.189], [7.796, 8.202, 21.232], [5.27, 1.2, 21.421], [3.931, 8.171, 17.178], [2.504, 9.95, 23.186], [6.621, 6.383, 19.471], [1.414, 6.366, 19.521], [2.548, 1.205, 21.231], [3.27, 8.331, 12.184], [2.546, 8.204, 21.226], [9.286, 1.392, 17.466], [4.946, 9.949, 23.236], [4.944, 6.447, 23.238], [1.404, 1.304, 17.573], [5.485, 9.931, 17.566], [1.134, 9.955, 21.713], [2.628, 1.256, 19.15], [7.797, 4.701, 21.234], [10.195, 6.451, 23.24], [6.67, 2.993, 19.592], [7.752, 6.455, 23.189], [5.51, 8.656, 13.479], [6.388, 2.949, 21.714], [7.955, 1.167, 19.088], [1.138, 2.955, 21.715], [3.153, 6.702, 14.868], [9.161, 2.91, 19.475], [7.799, 1.204, 21.233], [9.469, 4.628, 17.615], [7.756, 2.952, 23.19], [2.836, 4.759, 19.089], [3.797, 8.198, 22.812], [9.047, 8.202, 22.817], [8.047, 4.663, 19.159], [6.384, 6.449, 21.714], [9.05, 4.701, 22.818], [2.503, 6.454, 23.182], [3.802, 1.198, 22.814], [9.178, 6.448, 19.439], [0.038, 2.905, 18.02], [6.385, 9.95, 21.714], [0.018, 8.204, 21.427], [3.907, 10.168, 18.802], [6.634, 9.909, 19.547], [6.536, 8.256, 17.614], [3.815, 2.932, 19.201], [9.051, 1.204, 22.818], [5.412, 6.46, 17.767], [0.02, 1.208, 21.427], [2.548, 4.699, 21.229], [1.133, 6.453, 21.71], [9.139, 7.656, 17.246], [6.468, 1.17, 17.708], [0.018, 4.703, 21.425], [9.65, 7.52, 15.195], [4.046, 4.937, 17.334], [0.522, 10.128, 13.559], [6.463, 2.654, 15.2], [3.927, 6.575, 19.269], [6.738, 5.498, 13.281], [7.14, 4.587, 15.31], [4.135, 2.191, 16.414], [0.881, 6.588, 15.966], [6.171, 8.13, 11.397], [0.05, 10.11, 17.576], [5.385, 3.062, 17.841], [0.847, 4.139, 14.449], [4.481, 1.627, 13.739], [1.501, 4.518, 17.52], [1.496, 10.004, 19.641], [5.074, 6.801, 14.196], [2.487, 4.8, 15.578], [0.182, 9.332, 15.602]]}, "run_times": ["melt and quench of 2 cells with the learned potential PET-MAD, 64 runs (163 atoms): 2,152 to 5,158 s each on 4 vCPUs (AMD EPYC, Intel Xeon).", "r²SCAN relaxation, 127 runs (163 atoms): 127 to 1,056 s each on 16 vCPUs (AMD EPYC, Intel Xeon).", "HSE06 single point, 4 runs (163 atoms): 449 to 488 s each on 16 vCPUs (AMD EPYC)."]}